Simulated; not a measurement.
{"formula": "HgGa4Sb4Te", "space_group": "R3m", "property": "point defect", "of": {"defect": "Te on Sb's site", "site": ["Sb", "3a", 0, 0, 0.0502]}, "method": {"name": "r²SCAN+rVV10 supercell at one k-point, searched from several starting structures in PBEsol, corrected for its size, and set against HSE06's band edges", "program": "VASP 6.6.1, with our DFT code for the band edges and the permittivity, and pydefect 0.10.1 for the correction"}, "notes": ["The remaining notes are on the crystal's structure and ground state.", "Without spin–orbit coupling, a narrow gap in r²SCAN+rVV10 of a compound of Sb, Te, Hg or Tl can be too wide as well as too narrow.", "With spin–orbit coupling a gap in r²SCAN+rVV10 is usually too narrow, so it needn't be nearer the real one than the gap without."], "caution": "Some of these results are doubtful; see the notes after them.", "structure": {"cell": {"a": 4.352, "c": 54.059}, "sites": [["Hg", "3a", 0, 0, 0], ["Ga", "3a", 0, 0, 0.196], ["Ga", "3a", 0, 0, 0.3993], ["Ga", "3a", 0, 0, 0.594], ["Ga", "3a", 0, 0, 0.7976], ["Sb", "3a", 0, 0, 0.0502], ["Sb", "3a", 0, 0, 0.245], ["Sb", "3a", 0, 0, 0.4483], ["Sb", "3a", 0, 0, 0.8466], ["Te", "3a", 0, 0, 0.6425]], "relaxed_in": "r²SCAN+rVV10", "starting_structure": "a calculated one, made by putting other elements into a structure from the Materials Project or the Crystallography Open Database and relaxing it with the learned potential PET-OMat"}, "values": {"host_band_gap_eV": 0.57, "stable_charges": [1, 0], "transition_levels": [{"charges": "+1/0", "above_valence_band_eV": 0.57, "below_conduction_band_eV": 0.0, "kind": "shallow donor"}], "formation_energy_with_fermi_level_at_valence_band_top_eV": {"+1": 0.07, "0": 0.64, "-1": 1.95}, "formation_energy_with_fermi_level_in_mid_gap_eV": 0.36, "growth_for_these_energies": {"favours_the_defect": "most", "chemical_potentials_from_elements_at_0_K_eV": {"Te": -0.42, "Sb": 0.0}, "in_equilibrium_with": ["the phases into which the crystal would decompose, in its place", "solid GaSb from the Materials Project", "solid GaTe from the Materials Project"]}}, "ground_state": {"method": "r²SCAN+rVV10", "program": "our DFT code", "energy_above_hull_meV_per_atom": 15, "magnetic_order": "none"}, "notes_on_the_results": {"notes": ["Charges from +1 to −1 were calculated, in a supercell of 70 atoms whose images lie 11.5 Å apart. There, at one mean-value k-point, away from Γ, VASP relaxed 13 defect structures with PBEsol, and then, with r²SCAN+rVV10, the best at each charge that the defect held. A relaxation stops, often at its first step in the second functional, once it is predicted to gain under 4 meV more in the first or 8 meV in the second, and that gain is counted. One that runs out of steps may have up to 50 meV left. The size correction (after Kumagai and Oba) uses a static permittivity of 15.3 to 15.4 by axis, from our DFT code's perturbation theory with r²SCAN. That functional gives this crystal a direct gap of only 0.22 eV, so the permittivity is a rough one, from a coarse k-mesh that avoids the points of high symmetry. Of three sites it is on the one that is lowest at a charge of +1, by 0.04 and 0.11 eV in PBEsol. Its other charges were started only there, and on another site its levels may differ. Of the four sites that Sb has, only three were calculated.", "Aligned by the mean electrostatic potential, HSE06's valence-band top lies 0.16 eV below r²SCAN+rVV10's, and its conduction-band bottom 0.22 eV above r²SCAN+rVV10's, whose gap is 0.20 eV with the supercell's settings. Spin–orbit coupling is left out, and may narrow that gap by up to a few tenths of an eV. Unless it is said below, a deep level stays put while those edges move, so its depth changes by that edge's shift.", "The level (+1/0) is shallow: no deeper state of its electron was found by a search that began in PBEsol, and a hydrogen-like model with a calculated band mass of 0.054 free-electron masses binds it by under 0.01 eV. No negative state was found to be stable in the gap (though the crossing (+1/−1) lies only 0.37 eV inside the conduction band).", "At a charge of +1, it has 3 Ga at 2.73 to 2.77 Å and 1 Hg at 2.87 Å, where Sb had 3 Ga at 2.65 Å and 1 Hg at 2.71 Å.", "At a charge of −1 it or the atoms near it can rearrange, but the best such structure that was found misses being stable by 0.74 eV where it comes nearest: it has 3 Ga at 2.69 to 2.72 Å and 1 Hg at 3.01 Å, where Sb had 3 Ga at 2.65 Å and 1 Hg at 2.71 Å, and lies 1.2 Å off the site, and one Hg atom has moved 0.9 Å towards the defect's site.", "These energies put the crystal 15 meV per atom above its competing phases of other formulas, which is within the functional's error, so it is taken as level with them, which narrows the chemical potentials' range or fixes them.", "At a charge of −1 the extra electrons spread widely from each of the search's usual starting structures that settled in PBEsol, whose conduction band lies too low. So four distorted starting structures were relaxed again at a k-point where that band lies 0.51 eV higher. The lowest structure that kept those electrons localised was relaxed in r²SCAN+rVV10 at the usual k-point, and kept them there too.", "With so narrow a gap in r²SCAN the bands are far from parabolic, so the band mass is rough, and so is a shallow level's depth. Only the nearest neighbours are listed, so longer bonds may be left out."], "on_the_method": {"known_error": "This sort of defect wasn't checked systematically, but donors' levels deeper than 0.1 eV were 0.4 eV from measured ones on average, and anion vacancies' 0.6 eV; formation energies were 0.5 eV off for Schottky and Frenkel pairs, nearly all in halides, and a like calculation of neutral oxygen vacancies was 0.8 eV off."}}, "run_times": {"this_property": ["Our DFT code, r²SCAN single point, 2 runs (10 atoms): 8 s (49 k-points) and 14 s (169 k-points) on 4 vCPUs (AMD EPYC).", "Our DFT code, r²SCAN single point with band energies, 3 runs (10 atoms, 100 k-points): from 12 s (bands at 3 k-points) to 18 s (bands at 55 k-points) on 4 vCPUs (AMD EPYC), summing to 47 s.", "Our DFT code, HSE06 single point with band energies, 2 runs (10 atoms, 64 k-points, bands at 3 k-points): 2.3 to 2.4 min each on 16 vCPUs (AMD EPYC).", "Our DFT code, r²SCAN single point with band energies (10 atoms, 100 k-points, bands at 4 k-points): 12 s on 4 vCPUs (Intel Xeon 6975P-C).", "Our DFT code, r²SCAN DFPT permittivity and Born charges with their ground state (10 atoms, 25 k-points): 5.8 min on 4 vCPUs (AMD EPYC 9R45).", "Our DFT code, r²SCAN DFPT Γ-point phonons with their ground state (10 atoms, 25 k-points): 52 min on 4 vCPUs (Intel Xeon 6975P-C).", "pydefect, finite-size charge corrections, 13 runs: 2 to 3 s each on 4 vCPUs, summing to 27 s.", "Its runs, timed or not, include those on the perfect crystal, and any on an element, but not those behind its hull of competing phases."]}}